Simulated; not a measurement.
{"formula": "MgCd3Te4", "space_group": "I-42m", "property": "shifts of the vibrations at Γ with pressure", "method": {"name": "harmonic modes at Γ, from force constants by displacements in r²SCAN+rVV10, in cells with 2% less and more volume, with the shape and atoms relaxed", "program": "The DFT code, with our own scripts for the modes and their slopes", "known_error": "In our tests on 14 insulators without moments, half of 62 measured slopes, all under 10 cm⁻¹ per GPa, were met within 0.4, and nine in ten within 1.1."}, "notes": ["A Grüneisen parameter is −d ln ν/d ln V, and a slope is that times the frequency over the bulk modulus, both at zero pressure and 0 K.", "Under 50 cm⁻¹ neither a Grüneisen parameter nor a slope counts as a value, since a small error in the forces can change them much.", "In our tests, two codes' Grüneisen parameters differed by up to 0.15 for lines above 170 cm⁻¹, and mostly by up to 0.4 for those from 90 to 150, and none under 90 was compared. For a line near 90 cm⁻¹ that pressure softens fast, they were −5.9 and −4.4.", "Polar modes are taken at their transverse frequencies.", "The values leave out spin–orbit coupling.", "The remaining notes are on the crystal's structure and ground state.", "The gap in r²SCAN+rVV10 is typically 20 to 30% too narrow, by our tests.", "With spin–orbit coupling a gap in r²SCAN+rVV10 is usually too narrow, so it needn't be nearer the real one than the gap without."], "values": {"highest_mode_slope_cm-1_per_GPa": 10.5, "highest_mode_gruneisen_parameter": 1.72, "least_gruneisen_parameter_of_modes_from_50_cm-1": -1.3, "modes": [{"frequency_cm-1": 36, "symmetry": "E", "allowed_in": "Raman and infrared", "gruneisen_parameter": null, "slope_cm-1_per_GPa": null, "kinetic_energy_and_motion": "Cd 54%, Te 44%"}, {"frequency_cm-1": 43, "symmetry": "B1", "allowed_in": "Raman", "gruneisen_parameter": null, "slope_cm-1_per_GPa": null, "kinetic_energy_and_motion": "Cd 66%, Te 34%"}, {"frequency_cm-1": 53, "symmetry": "B2", "allowed_in": "Raman and infrared", "gruneisen_parameter": -1.3, "slope_cm-1_per_GPa": -1.6, "kinetic_energy_and_motion": "Te 50%, Cd 41%"}, {"frequency_cm-1": 56, "symmetry": "E", "allowed_in": "Raman and infrared", "gruneisen_parameter": -1.3, "slope_cm-1_per_GPa": -1.7, "kinetic_energy_and_motion": "Te 52%, Cd 43%"}, {"frequency_cm-1": 120, "symmetry": "A1", "allowed_in": "Raman", "gruneisen_parameter": 1.4, "slope_cm-1_per_GPa": 4.0, "kinetic_energy_and_motion": "Te 100%"}, {"frequency_cm-1": 122, "symmetry": "A2", "allowed_in": "neither Raman nor infrared", "gruneisen_parameter": 1.4, "slope_cm-1_per_GPa": 4.1, "kinetic_energy_and_motion": "Te 100%"}, {"frequency_cm-1": 128, "symmetry": "E", "allowed_in": "Raman and infrared", "gruneisen_parameter": 1.4, "slope_cm-1_per_GPa": 4.3, "kinetic_energy_and_motion": "Cd 78%, Te 20%; stretches Cd–Te"}, {"frequency_cm-1": 129, "symmetry": "A1", "allowed_in": "Raman", "gruneisen_parameter": 1.3, "slope_cm-1_per_GPa": 4.2, "kinetic_energy_and_motion": "Te 100%"}, {"frequency_cm-1": 136, "symmetry": "B2", "allowed_in": "Raman and infrared", "gruneisen_parameter": 1.4, "slope_cm-1_per_GPa": 4.6, "kinetic_energy_and_motion": "Cd 77%, Te 23%; stretches Cd–Te"}, {"frequency_cm-1": 142, "symmetry": "E", "allowed_in": "Raman and infrared", "gruneisen_parameter": 1.8, "slope_cm-1_per_GPa": 6.3, "kinetic_energy_and_motion": "Te 53%, Cd 47%; stretches Cd–Te"}, {"frequency_cm-1": 145, "symmetry": "B2", "allowed_in": "Raman and infrared", "gruneisen_parameter": 1.7, "slope_cm-1_per_GPa": 5.8, "kinetic_energy_and_motion": "Te 57%, Cd 43%; stretches Cd–Te"}, {"frequency_cm-1": 148, "symmetry": "E", "allowed_in": "Raman and infrared", "gruneisen_parameter": 2.0, "slope_cm-1_per_GPa": 7.0, "kinetic_energy_and_motion": "Te 60%, Cd 40%; stretches Cd–Te"}, {"frequency_cm-1": 155, "symmetry": "B1", "allowed_in": "Raman", "gruneisen_parameter": 1.9, "slope_cm-1_per_GPa": 6.9, "kinetic_energy_and_motion": "Te 66%, Cd 34%; stretches Cd–Te"}, {"frequency_cm-1": 247, "symmetry": "E", "allowed_in": "Raman and infrared", "gruneisen_parameter": 1.79, "slope_cm-1_per_GPa": 10.6, "kinetic_energy_and_motion": "Mg 88%; stretches Mg–Te"}, {"frequency_cm-1": 252, "symmetry": "B2", "allowed_in": "Raman and infrared", "gruneisen_parameter": 1.72, "slope_cm-1_per_GPa": 10.5, "kinetic_energy_and_motion": "Mg 88%; stretches Mg–Te"}], "bulk_modulus_GPa": 42, "percent_change_of_axes_for_1_percent_of_volume": {"a": 0.34, "c": 0.33}}, "structure": {"cell": {"a": 6.497, "c": 12.993}, "sites": [["Mg", "2a", 0, 0, 0], ["Cd", "2b", 0, 0, 0.5], ["Cd", "4d", 0, 0.5, 0.25], ["Te", "8i", 0.2472, 0.2472, 0.1237]], "relaxed_in": "r²SCAN+rVV10", "starting_structure": "a calculated one from the Alexandria database"}, "ground_state": {"method": "r²SCAN+rVV10", "program": "dft", "energy_above_hull_meV_per_atom": 2, "magnetic_order": "none"}, "notes_on_the_results": {"notes": ["A separate calculation of its harmonic spectrum, by frozen waves, found no imaginary mode at its own wavevectors."]}, "run_times": {"this_property": ["r²SCAN+rVV10 relaxation in a fixed cell, 5 runs (8 atoms, 147 k-points): from 6 s (1 step) to 12 s (3 steps) on 16 vCPUs (AMD EPYC), summing to 44 s.", "r²SCAN+rVV10 finite-difference Γ-point phonons with their ground state, 3 runs (8 atoms, 75 k-points): 40 to 48 s each on 16 vCPUs (AMD EPYC), summing to 2.2 min.", "Together these used 46 vCPU-minutes."]}}